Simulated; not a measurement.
{"formula": "LiCa2PuO6", "space_group": "P2_1/c", "property": "effective masses", "method": {"name": "r²SCAN without spin–orbit coupling or phonons, as the bare bands' conductivity masses, averaged over each edge's carriers at 300 K", "program": "The DFT code and BoltzTraP2 26.3.1", "known_error": "We have no test on magnets or on bands as narrow as its electrons', whose masses depend strongly on the functional, and whose real carriers often hop as small polarons."}, "notes": ["A carrier's mass is the harmonic mean over directions.", "The distance to the next band is the least at one k-point, among the states within 0.1 eV of the edge.", "A density-of-states mass is that of one band with both spins which would hold as many carriers.", "The moments are held in their order, which a real crystal may have lost at 300 K. Another order, even of nearly the same energy, can halve or double a heavy mass.", "In reality an actinide's 5f bands are much changed by spin–orbit coupling and by correlation, which are left out, so the figures for any edge that is made of them are only a rough guide.", "Coordinates of k are in the reciprocal axes of the conventional cell.", "The remaining notes are on the crystal's structure and ground state.", "A partly filled 5f shell has several states in r²SCAN, and a calculation can end in one that is up to 0.1 eV per atom above the lowest, with another gap and another ranking of the magnetic orders.", "r²SCAN puts the filled 5f levels of plutonium too high and the empty ones too low, so the real gap may be much wider than r²SCAN's, as it was by 1.5 to 2 eV in our tests of three dioxides.", "With spin–orbit coupling a gap in r²SCAN is usually too narrow, so it needn't be nearer the real one than the gap without.", "r²SCAN can choose the wrong magnetic order, or give one to a crystal that really has none."], "caution": "The crystal's structure or ground state is in some doubt; see the notes after the results.", "structure": {"cell": {"a": 5.534, "b": 5.73, "c": 9.533, "beta": 123.83}, "sites": [["Li", "2a", 0, 0, 0], ["Ca", "4e", 0.2219, 0.0599, 0.743], ["Pu", "2d", 0.5, 0, 0.5], ["O", "4e", 0.1594, 0.1912, 0.4502], ["O", "4e", 0.2474, 0.7163, 0.4339], ["O", "4e", 0.3765, 0.046, 0.2626]], "relaxed_in": "r²SCAN", "starting_structure": "a calculated one from the Alexandria database"}, "values": {"electron_mass_mₑ": 8.4, "electron_masses_by_direction_mₑ": {"at 4° from the normal to the bc plane": 7.0, "along b": 8.5, "at 4° from c": 10}, "electron_density_of_states_mass_mₑ": 4.2, "effective_density_of_conduction_states_at_300_K_per_cm3": 2.2e+20, "conduction_bottom_at": "Γ", "distance_to_the_next_conduction_band_of_its_spin_eV": 0.0, "distance_to_the_conduction_bottom_of_the_other_spin_eV": 0.15, "hole_mass_mₑ": 2.3, "hole_masses_by_direction_mₑ": {"at 15° from the normal to the ab plane": 1.1, "along b": 3.6, "at 15° from a": 11}, "hole_density_of_states_mass_mₑ": 2.0, "effective_density_of_valence_states_at_300_K_per_cm3": 7.2e+19, "valence_top_at": "zone-boundary point k = (0.5, 0, 0)", "distance_to_the_next_valence_band_of_its_spin_eV": 0.14, "distance_to_the_valence_top_of_the_other_spin_eV": 0.13}, "ground_state": {"method": "r²SCAN", "program": "dft", "energy_above_hull_meV_per_atom": 0, "magnetic_order": "ferromagnetic", "kind_of_order_is_decided_in_this_method": false}, "notes_on_the_results": {"notes": ["The remaining notes are on the crystal's structure and ground state.", "The ground state's moments on plutonium are the spins alone, without the orbital moments that spin–orbit coupling brings. The real moments on plutonium, and their order, may be quite different, or they may vanish.", "The magnetic order is undecided, since the lowest states are too close to rank with confidence.", "The gap depends on the order: in r²SCAN and on the same k-points, another state, with opposed spins and no net moment, has a gap that is 0.10 eV wider."]}, "run_times": {"this_property": ["r²SCAN single point with band energies, 6 runs (20 atoms, 160 k-points, spin-polarised): from 19 s (bands at 31 k-points) to 1.8 min (bands at 320 k-points) on 16 vCPUs, summing to 7.6 min.", "BoltzTraP2, band interpolation and Boltzmann transport (20 atoms, 22 bands, 612 irreducible k-points): 31 s on 4 vCPUs (Intel Xeon).", "Together these used 2.1 vCPU-hours."]}}